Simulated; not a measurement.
{"material": "amorphous SiO₂/largely crystalline HfO₂ with an oxide layer of Mg, at 3.6×10¹⁴ cations/cm²", "family": "thinner and thicker dipole layers between amorphous silica and largely crystalline hafnia", "design": {"dopant": "Mg", "codopant": null, "share": 50, "cations": 4}, "added_cations_1e14_per_cm2": {"Mg": 3.63}, "method": "Learned potentials made this structure. NEP89 quenched the two films, and PET-MAD relaxed them, and then, with every mass set to 25 u, melted the middle of the stack at 5000 K, held it at 3200 K for 4.5 ps, cooled it to 1400 K in 9 ps and then to 100 K, and relaxed it. r²SCAN at 500 eV (PAW, Γ point, dipole correction) then relaxed it for up to 12 steps, towards 0.12 eV/Å. Atoms tagged 0 stayed where the potentials put them, and those tagged 2 moved as one body. The undoped stacks' and crystalline oxides' values were calculated beforehand in the DFT code, with the same PAW files. A threshold shift is the vacuum step of a blank, which is the same stack with a layer of HfO₂, less this stack's. The blank's layer has as many cations as this one. What HSE06 adds to the blank is taken from a blank with eight. No cell was tested for whether bonds still join the silica to the hafnia.", "check_against_measurements": "At this dose the method failed its check. With La, Al and Y, mean shifts from the blank were 0.165 V off, where predicting no shift gives 0.166, though the three came out in the measured order. From the stack with no layer, which wasn't the check's zero, they were 0.05 V off. The measured values were interpolated or scaled from other doses, and the other elements and quantities are unchecked at this one. Measured with Mg alone, in other stacks: −0.2 V (Ritzenthaler et al., ICICDT 2015) and −0.5 V (Sato et al., VLSI Symposium 2008), both at unknown doses.", "limits": "There is no silicon channel, gate metal or fixed charge, and the layer was put at the interface by hand. The potentials have no explicit long-range electrostatics. PET-MAD's energies favour large dipoles more than r²SCAN's do, so it probably exaggerates differences between layers. The slab's free faces can set its gap. The melt's height is fixed by an assumed volume for each oxide, which the added thickness mostly repeats.", "note": "This is one small glass. Its step scatters from glass to glass by 0.6 to 1.2 V, depending on the layer, so only the mean of many is a prediction. A state's shares are as the DFT code divides it among the atoms, and another division would give other shares.", "zero_of_the_shifts": "The blank only adds HfO₂ to HfO₂, which should shift nothing, yet its vacuum step lies 0.21 ± 0.05 V from that of the stack with no layer, for an unknown cause. So the zero of these shifts is unsure by about that much, and those from the blank were mostly more negative than the measured ones.", "threshold_shift_of_all_cells_V": {"mean": -0.235, "standard_error": 0.078, "cells": 127, "mean_from_the_stack_with_no_layer": -0.021}, "r2SCAN": {"vacuum_step_hafnia_less_silica_eV": -1.543, "slab_gap_eV": 3.727, "highest_filled_state_shares": {"O": 0.96, "Si": 0.03, "Hf": 0.0, "Mg": 0.01}, "lowest_empty_state_shares": {"O": 0.48, "Si": 0.0, "Hf": 0.52, "Mg": 0.0}, "threshold_shift_V": -0.055, "largest_force_left_eV_per_angstrom": 1.029, "dopants": {"Mg": {"effective_coordination_number": 3.88, "oxygen_bond_angstrom": 1.986, "share_of_its_oxygens_on_Si": 0.6, "share_of_its_oxygens_on_Hf": 0.67}}, "Si_O_Si_bridges": 40, "oxygens_on_one_Si": 16, "O_O_bonds": 0}, "structure_from_the_learned_potentials": {"cell_angstrom": [10.5, 10.5, 27.0], "elements": "O O Si O O Si O Si Si O O O Si O O O O O O O O O O Si O O O O O Si Si O Si Si O O O O Si O O O O Si Si O Si Si Si O O Si Si O Si O O O Si O O O Si O Si O O Si O O O Si O O Hf O O O Hf O Hf O O O O O O Hf O O Hf O O O O O Hf O Hf O Hf O Hf O Hf Hf O Hf Hf Hf O Hf O O Hf O O Hf O Hf O Hf O O O O O O O O Hf Hf O Hf O O O O Hf O Hf O O O O O O Mg Mg Mg Mg O", "tags": "10111001000001111011110001100110010111100010001010000010110100100001101012122121121112211211112112221122221222212121212211221221111211122221121211111111", "positions_angstrom": [[6.652, 7.261, 11.15], [4.267, 9.809, 8.622], [1.2, 0.746, 11.434], [7.846, 9.535, 10.949], [0.38, 1.988, 10.771], [1.011, 0.326, 6.574], [6.202, 9.382, 6.701], [6.979, 0.119, 11.778], [4.406, 6.244, 7.043], [1.91, 1.123, 5.473], [3.037, 5.492, 7.434], [6.726, 3.792, 5.014], [10.164, 8.204, 6.462], [1.188, 6.568, 9.734], [7.324, 10.286, 13.382], [2.275, 1.572, 12.532], [8.84, 3.643, 11.181], [7.624, 4.59, 7.432], [0.257, 10.449, 12.446], [1.944, 10.228, 10.42], [5.572, 1.136, 14.75], [3.481, 1.525, 9.69], [8.337, 10.475, 7.692], [10.288, 6.881, 9.003], [7.386, 8.302, 8.74], [1.838, 4.048, 9.15], [5.36, 0.088, 11.842], [5.408, 3.419, 7.295], [9.9, 5.67, 7.997], [3.605, 8.084, 14.146], [5.989, 7.042, 12.604], [10.489, 1.35, 7.28], [3.357, 1.663, 6.0], [1.839, 5.189, 10.314], [8.288, 2.269, 6.36], [0.734, 4.631, 11.387], [3.238, 5.373, 11.014], [2.482, 3.853, 13.999], [7.784, 8.055, 10.27], [9.252, 4.658, 5.51], [2.946, 2.609, 7.281], [0.332, 9.541, 5.849], [4.675, 8.018, 12.85], [2.288, 4.052, 7.609], [7.985, 3.82, 6.042], [8.599, 2.178, 8.996], [7.825, 2.787, 10.262], [4.647, 9.438, 7.081], [2.91, 0.16, 9.1], [0.233, 6.815, 5.827], [1.908, 10.267, 7.799], [6.268, 4.406, 8.285], [8.918, 1.454, 7.598], [4.84, 5.424, 5.677], [10.364, 3.311, 11.595], [10.433, 8.205, 8.076], [1.084, 5.481, 15.947], [6.59, 3.737, 9.737], [7.622, 9.087, 7.355], [9.162, 7.197, 10.172], [4.16, 0.255, 6.228], [5.475, 5.844, 8.252], [5.39, 2.683, 14.324], [4.175, 7.852, 6.834], [10.364, 5.351, 6.465], [8.543, 8.26, 6.302], [1.026, 4.237, 6.608], [1.563, 2.541, 13.746], [7.028, 7.435, 13.82], [4.233, 2.712, 5.084], [7.311, 1.604, 11.238], [5.255, 3.833, 5.699], [6.931, 3.261, 14.531], [6.725, 0.637, 21.926], [4.497, 2.461, 17.564], [6.728, 4.136, 21.936], [1.474, 0.635, 21.927], [0.515, 7.478, 18.317], [2.769, 9.377, 21.558], [9.28, 0.115, 15.109], [3.309, 5.057, 15.568], [9.495, 2.384, 20.167], [4.941, 0.635, 18.245], [7.496, 4.915, 16.866], [1.22, 1.616, 15.101], [9.166, 7.636, 21.979], [6.773, 5.883, 19.974], [0.648, 2.324, 17.122], [5.476, 4.009, 18.357], [6.77, 9.386, 19.969], [1.338, 5.695, 17.928], [6.588, 2.117, 17.032], [2.548, 2.938, 17.274], [5.418, 7.736, 18.231], [6.774, 2.393, 19.972], [0.084, 2.919, 13.176], [7.147, 5.417, 14.879], [1.522, 5.881, 19.974], [2.772, 2.38, 21.56], [6.726, 7.638, 21.928], [5.102, 9.338, 17.2], [4.481, 3.241, 15.592], [8.021, 9.383, 21.553], [4.242, 9.379, 20.167], [0.108, 0.634, 20.453], [8.022, 2.382, 21.557], [4.659, 8.778, 15.223], [8.022, 5.883, 21.56], [2.77, 5.878, 21.562], [0.107, 7.633, 20.454], [3.915, 7.63, 21.985], [1.297, 9.279, 17.768], [3.92, 4.129, 21.986], [6.975, 9.936, 16.18], [5.356, 7.631, 20.457], [3.246, 5.691, 17.481], [4.244, 5.881, 20.174], [7.64, 1.302, 15.486], [1.474, 7.63, 21.93], [0.111, 4.134, 20.457], [5.232, 5.746, 15.698], [0.62, 9.902, 14.303], [9.166, 0.631, 21.978], [9.493, 9.385, 20.161], [9.038, 5.339, 14.201], [3.914, 0.625, 21.98], [1.524, 2.39, 19.973], [8.537, 7.252, 15.929], [0.134, 4.054, 18.25], [9.052, 2.411, 16.719], [10.176, 6.65, 15.014], [5.361, 4.133, 20.461], [0.472, 0.63, 18.099], [7.719, 3.374, 17.975], [3.119, 9.426, 17.327], [4.247, 2.383, 20.173], [1.52, 9.382, 19.971], [9.17, 4.132, 21.98], [5.356, 0.631, 20.454], [2.503, 9.222, 13.861], [8.121, 8.877, 14.797], [1.477, 4.133, 21.935], [2.996, 6.616, 14.351], [9.494, 5.884, 20.17], [4.778, 2.885, 12.86], [0.707, 8.683, 15.978], [5.73, 5.505, 13.02], [5.477, 5.889, 17.668], [4.171, 1.601, 11.446], [5.26, 10.024, 13.712], [3.999, 4.659, 12.524], [9.888, 8.287, 13.841]]}, "structure_after_r2SCAN": {"cell_angstrom": [10.5, 10.5, 27.0], "elements": "O O Si O O Si O Si Si O O O Si O O O O O O O O O O Si O O O O O Si Si O Si Si O O O O Si O O O O Si Si O Si Si Si O O Si Si O Si O O O Si O O O Si O Si O O Si O O O Si O O Hf O O O Hf O Hf O O O O O O Hf O O Hf O O O O O Hf O Hf O Hf O Hf O Hf Hf O Hf Hf Hf O Hf O O Hf O O Hf O Hf O Hf O O O O O O O O Hf Hf O Hf O O O O Hf O Hf O O O O O O Mg Mg Mg Mg O", "tags": "10111001000001111011110001100110010111100010001010000010110100100001101012122121121112211211112112221122221222212121212211221221111211122221121211111111", "positions_angstrom": [[6.662, 7.17, 11.005], [4.267, 9.809, 8.622], [1.111, 0.61, 11.319], [7.929, 9.456, 10.979], [0.358, 1.901, 10.673], [1.011, 0.326, 6.574], [6.202, 9.382, 6.701], [7.026, 0.042, 11.762], [4.406, 6.244, 7.043], [1.91, 1.123, 5.473], [3.037, 5.492, 7.434], [6.726, 3.792, 5.014], [10.164, 8.204, 6.462], [1.173, 6.488, 9.765], [7.544, 10.477, 13.316], [2.205, 1.314, 12.442], [8.791, 3.486, 11.231], [7.624, 4.59, 7.432], [0.127, 10.293, 12.267], [1.926, 10.107, 10.345], [5.479, 0.857, 14.74], [3.513, 1.433, 9.788], [8.337, 10.475, 7.692], [10.288, 6.881, 9.003], [7.386, 8.302, 8.74], [1.783, 3.986, 9.121], [5.47, -0.265, 11.956], [5.408, 3.419, 7.295], [9.9, 5.67, 7.997], [3.544, 7.871, 13.88], [6.045, 6.846, 12.45], [10.489, 1.35, 7.28], [3.357, 1.663, 6.0], [1.84, 5.09, 10.314], [8.288, 2.269, 6.36], [0.729, 4.514, 11.379], [3.307, 5.144, 10.916], [2.48, 3.493, 13.955], [7.815, 8.019, 10.246], [9.252, 4.658, 5.51], [2.946, 2.609, 7.281], [0.332, 9.541, 5.849], [4.596, 7.546, 12.652], [2.288, 4.052, 7.609], [7.985, 3.82, 6.042], [8.599, 2.178, 8.996], [7.782, 2.711, 10.251], [4.647, 9.438, 7.081], [2.909, 0.128, 9.094], [0.233, 6.815, 5.827], [1.908, 10.267, 7.799], [6.268, 4.406, 8.285], [8.918, 1.454, 7.598], [4.84, 5.424, 5.677], [10.352, 3.191, 11.557], [10.433, 8.205, 8.076], [1.16, 5.097, 15.706], [6.539, 3.729, 9.771], [7.622, 9.087, 7.355], [9.181, 7.158, 10.17], [4.16, 0.255, 6.228], [5.475, 5.844, 8.252], [5.393, 2.364, 14.165], [4.175, 7.852, 6.834], [10.364, 5.351, 6.465], [8.543, 8.26, 6.302], [1.026, 4.237, 6.608], [1.535, 2.264, 13.656], [7.018, 7.416, 13.643], [4.233, 2.712, 5.084], [7.15, 1.477, 11.054], [5.255, 3.833, 5.699], [6.993, 2.882, 14.253], [6.923, 0.124, 21.658], [4.654, 1.962, 17.269], [6.926, 3.624, 21.668], [1.672, 0.122, 21.659], [0.671, 6.999, 18.041], [2.967, 8.865, 21.29], [9.41, -0.274, 15.086], [3.391, 4.864, 15.151], [9.693, 1.872, 19.899], [5.143, 0.14, 17.976], [7.518, 4.533, 16.546], [1.195, 1.245, 14.923], [9.364, 7.124, 21.711], [6.971, 5.371, 19.706], [0.763, 1.823, 16.961], [5.614, 3.541, 18.093], [6.968, 8.874, 19.701], [1.512, 5.227, 17.652], [6.753, 1.695, 16.808], [2.703, 2.123, 17.058], [5.591, 7.215, 17.953], [6.972, 1.881, 19.704], [0.065, 2.717, 13.111], [7.239, 4.938, 14.543], [1.72, 5.368, 19.706], [2.97, 1.868, 21.292], [6.924, 7.125, 21.66], [5.174, 8.845, 16.994], [4.6, 3.056, 15.417], [8.219, 8.871, 21.285], [4.44, 8.867, 19.899], [0.306, 0.122, 20.185], [8.22, 1.87, 21.289], [4.576, 8.461, 15.02], [8.22, 5.371, 21.292], [2.968, 5.366, 21.294], [0.305, 7.121, 20.186], [4.113, 7.118, 21.716], [1.378, 8.81, 17.526], [4.118, 3.617, 21.718], [6.942, 9.525, 15.79], [5.554, 7.119, 20.189], [3.387, 5.159, 17.118], [4.442, 5.369, 19.906], [7.777, 0.948, 15.239], [1.671, 7.118, 21.662], [0.308, 3.622, 20.189], [5.346, 5.532, 15.252], [0.708, 9.682, 14.059], [9.364, 0.119, 21.71], [9.691, 8.872, 19.893], [9.116, 5.188, 13.96], [4.112, 0.113, 21.712], [1.722, 1.878, 19.705], [8.966, 7.018, 15.817], [0.373, 3.574, 18.012], [9.173, 2.096, 16.469], [10.478, 6.385, 14.7], [5.559, 3.621, 20.193], [0.517, 0.126, 17.913], [7.808, 3.0, 17.722], [3.23, 8.851, 17.256], [4.444, 1.871, 19.905], [1.718, 8.869, 19.702], [9.367, 3.619, 21.712], [5.553, 0.119, 20.186], [2.557, 9.071, 13.488], [8.36, 8.478, 14.708], [1.675, 3.621, 21.667], [2.738, 6.524, 14.222], [9.692, 5.371, 19.902], [4.84, 2.578, 12.673], [0.916, 8.392, 15.662], [6.067, 5.233, 12.672], [5.609, 5.4, 17.27], [4.086, 1.071, 11.561], [5.639, 9.651, 13.873], [4.686, 4.239, 11.651], [10.019, 8.031, 13.571]]}, "run_times": ["melt and quench of 2 cells with the learned potential PET-MAD, 64 runs (152 atoms): 2,771 to 5,399 s each on 4 vCPUs (AMD EPYC, Intel Xeon).", "r²SCAN relaxation, 128 runs (152 atoms): 72 to 537 s each on 16 vCPUs (AMD EPYC, Intel Xeon).", "HSE06 single point, 4 runs (152 atoms): 340 to 747 s each on 16 vCPUs (AMD EPYC, Intel Xeon)."]}